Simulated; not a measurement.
{"material": "amorphous SiO₂/largely crystalline HfO₂ with an oxide layer of 75% Ti and 25% Nb", "family": "dipole layers between amorphous silica and largely crystalline hafnia", "design": {"dopant": "Ti", "codopant": "Nb", "share": 25}, "added_cations_1e14_per_cm2": {"Nb": 1.81, "Ti": 5.44}, "method": "Learned potentials made this structure. NEP89 quenched the two films, and PET-MAD relaxed them, and then, with every mass set to 25 u, melted the middle of the stack at 5000 K, held it at 3200 K for 4.5 ps, cooled it to 1400 K in 9 ps and then to 100 K, and relaxed it. r²SCAN at 500 eV (PAW, Γ point, dipole correction) then relaxed it for up to 12 steps, towards 0.12 eV/Å. Atoms tagged 0 stayed where the potentials put them, and those tagged 2 moved as one body. The undoped stacks' and crystalline oxides' values were calculated beforehand in the DFT code, with the same PAW files. A threshold shift is the vacuum step of a blank, which is the same stack with a layer of HfO₂, less this stack's.", "check_against_measurements": "This method missed its check: for six elements, differences between mean shifts were 0.32 V off, where 0.25 was allowed and predicting no change gives 0.44. That supports a large change's direction, and not its size. The other quantities are unchecked. No measured shift was compared for Nb. Measured with Ti alone, in other stacks: about +0.25 V for 1 nm of its oxide (Maeng et al., Applied Physics Letters 96, 082905, 2010).", "limits": "There is no silicon channel, gate metal or fixed charge, and the layer was put at the interface by hand. The potentials have no explicit long-range electrostatics. PET-MAD's energies favour large dipoles more than r²SCAN's do, so it probably exaggerates differences between layers. The slab's free faces can set its gap. The melt's height is fixed by an assumed volume for each oxide, which the added thickness mostly repeats.", "note": "This is one small glass. Its step scatters from glass to glass by 0.6 to 1.2 V, depending on the layer, so only the mean of many is a prediction. A state's shares are as the DFT code divides it among the atoms, and another division would give other shares.", "zero_of_the_shifts": "The blank only adds HfO₂ to HfO₂, which should shift nothing, yet its vacuum step lies 0.26 ± 0.05 V from that of the stack with no layer, for an unknown cause. So the zero of these shifts is unsure by about that much, and those from the blank were mostly more negative than the measured ones. This layer's mean shift is negative from the blank and positive from the stack with no layer, so the calculation doesn't show which way it moves a threshold.", "threshold_shift_of_all_cells_V": {"mean": -0.107, "standard_error": 0.066, "cells": 125, "mean_from_the_stack_with_no_layer": 0.155}, "r2SCAN": {"vacuum_step_hafnia_less_silica_eV": -0.428, "slab_gap_eV": 1.83, "highest_filled_state_shares": {"O": 0.93, "Si": 0.01, "Hf": 0.04, "Ti": 0.02, "Nb": 0.0}, "lowest_empty_state_shares": {"O": 0.23, "Si": 0.02, "Hf": 0.0, "Ti": 0.75, "Nb": 0.0}, "threshold_shift_V": -1.189, "largest_force_left_eV_per_angstrom": 0.854, "dopants": {"Nb": {"effective_coordination_number": 4.37, "oxygen_bond_angstrom": 1.892, "share_of_its_oxygens_on_Si": 0.12, "share_of_its_oxygens_on_Hf": 0.5}, "Ti": {"effective_coordination_number": 4.39, "oxygen_bond_angstrom": 1.879, "share_of_its_oxygens_on_Si": 0.37, "share_of_its_oxygens_on_Hf": 0.56}}, "Si_O_Si_bridges": 40, "oxygens_on_one_Si": 17, "O_O_bonds": 0}, "structure_from_the_learned_potentials": {"cell_angstrom": [10.5, 10.5, 29.0], "elements": "O O O O Si O Si O O O O O Si O O Si Si Si O Si Si O O O Si O Si O O Si O O O Si O O O O O Si Si O O Si O O O O O Si Si O O O O O O Si Si O Si O O O Si Si O O Si O O Si O O Hf Hf O O O O O O O O O Hf Hf O Hf O Hf Hf Hf Hf O O Hf O Hf O O O O O O O O Hf Hf O Hf Hf Hf O O O Hf O O O O O O Hf O Hf O O O O O O Hf Hf O O O Hf O O O O Hf Hf O O Ti O O Nb O O O Ti Ti Ti O O Ti O O O O Nb O O O Ti O", "tags": "1011000011011110101110010000111011011111000100010111010000001110010100101121121211222112121112222122121112122222112222212112111112122121111222121111111111111111111111111", "positions_angstrom": [[3.854, 7.63, 10.277], [8.443, 6.073, 7.76], [7.153, 3.454, 10.592], [7.688, 9.224, 12.364], [9.724, 2.888, 8.242], [2.887, 0.908, 7.946], [4.263, 3.494, 6.914], [10.034, 6.24, 5.75], [0.528, 8.884, 10.212], [1.831, 2.795, 10.051], [4.219, 4.968, 6.247], [10.397, 6.318, 10.246], [3.108, 2.024, 9.236], [2.607, 5.3, 10.186], [1.204, 6.45, 15.054], [7.697, 0.242, 5.771], [4.051, 0.557, 11.773], [8.454, 5.959, 6.127], [7.981, 1.165, 11.581], [1.841, 5.26, 14.109], [3.287, 8.134, 11.71], [3.634, 6.554, 8.109], [2.22, 6.694, 5.944], [8.894, 3.668, 14.396], [1.938, 1.7, 6.86], [7.77, 4.581, 5.537], [6.352, 8.117, 6.031], [4.83, 7.526, 5.887], [5.314, 5.355, 9.795], [7.05, 10.322, 11.428], [7.883, 5.818, 10.242], [3.028, 2.708, 6.158], [8.905, 8.702, 8.801], [9.126, 5.768, 9.235], [8.655, 2.882, 7.054], [9.137, 2.01, 9.446], [3.398, 5.283, 13.972], [1.122, 4.708, 12.609], [3.986, 1.339, 10.353], [8.447, 2.5, 10.849], [7.491, 9.409, 8.414], [9.236, 10.458, 5.328], [0.541, 7.594, 7.845], [0.301, 7.649, 11.323], [6.641, 9.567, 5.299], [3.904, 3.24, 8.506], [10.012, 4.357, 8.876], [6.881, 9.92, 9.83], [6.643, 8.289, 7.614], [3.933, 6.177, 9.627], [6.568, 4.987, 10.806], [3.118, 9.742, 11.632], [7.672, 0.173, 7.405], [9.774, 7.725, 12.512], [0.144, 10.117, 7.612], [0.609, 8.67, 5.444], [5.844, 3.1, 6.743], [0.024, 8.908, 8.693], [0.727, 7.261, 6.245], [7.322, 1.73, 5.219], [10.495, 6.867, 16.118], [3.474, 1.481, 12.966], [1.807, 7.438, 11.903], [1.306, 0.767, 5.687], [0.179, 10.134, 5.982], [3.794, 8.978, 15.401], [0.671, 2.4, 7.66], [6.083, 5.272, 12.276], [3.73, 6.478, 6.511], [7.495, 7.1, 5.485], [5.589, 0.2, 11.999], [7.357, 3.101, 6.126], [8.14, 0.079, 17.757], [3.501, 0.1, 18.816], [7.493, 7.105, 23.353], [1.146, 3.706, 19.723], [7.678, 1.886, 19.595], [8.641, 1.856, 23.781], [4.78, 3.736, 18.112], [8.967, 3.607, 21.968], [5.12, 1.871, 20.148], [2.337, 5.343, 20.062], [3.39, 5.352, 23.778], [0.993, 3.603, 21.775], [0.954, 8.855, 23.733], [1.621, 0.198, 19.746], [9.357, 1.643, 18.412], [8.642, 8.854, 23.781], [6.305, 3.447, 19.542], [6.241, 3.608, 21.768], [5.243, 6.276, 13.887], [3.806, 1.911, 17.926], [1.219, 7.142, 19.609], [7.493, 3.606, 23.354], [3.396, 8.859, 23.777], [6.2, 8.857, 23.722], [4.832, 8.858, 22.248], [9.502, 7.876, 15.414], [10.084, 8.856, 22.259], [3.395, 1.856, 23.777], [6.135, 4.675, 15.179], [3.712, 3.606, 21.96], [10.151, 2.237, 16.569], [2.678, 7.038, 18.203], [4.543, 7.582, 15.294], [3.717, 7.106, 21.968], [10.033, 3.674, 18.49], [4.832, 1.858, 22.247], [7.496, 0.104, 23.354], [0.951, 1.857, 23.736], [10.084, 1.857, 22.26], [2.246, 3.604, 23.358], [6.303, 0.13, 19.425], [1.998, 4.142, 17.746], [8.965, 7.109, 21.963], [6.196, 5.356, 23.725], [2.246, 7.106, 23.358], [6.243, 7.104, 21.766], [0.995, 7.108, 21.774], [5.084, 5.263, 20.172], [3.716, 0.108, 21.961], [7.633, 3.916, 17.635], [0.164, 0.018, 18.351], [2.25, 0.105, 23.359], [10.271, 8.631, 20.087], [6.547, 7.238, 19.667], [7.653, 9.007, 19.758], [10.472, 1.83, 20.155], [2.374, 2.142, 19.446], [0.948, 5.36, 23.726], [7.553, 5.188, 19.859], [8.638, 5.358, 23.777], [4.829, 5.355, 22.25], [3.789, 5.428, 18.631], [6.2, 1.858, 23.721], [5.138, 8.86, 20.115], [10.238, 5.571, 19.982], [2.322, 1.001, 14.461], [8.193, 7.022, 18.277], [8.968, 0.106, 21.968], [0.994, 0.105, 21.778], [6.243, 0.105, 21.768], [9.204, 8.884, 18.402], [10.08, 5.359, 22.253], [0.229, 7.525, 17.657], [6.931, 1.874, 15.562], [3.84, 8.626, 18.475], [2.379, 8.79, 19.889], [0.539, 1.618, 13.701], [7.462, 3.613, 15.709], [4.872, 10.254, 15.281], [7.165, 7.062, 14.026], [9.691, 3.279, 11.625], [8.841, 5.3, 18.624], [1.175, 4.404, 10.651], [8.364, 8.267, 13.825], [9.89, 5.366, 16.606], [2.848, 1.76, 16.2], [0.519, 3.785, 16.675], [4.374, 7.644, 12.738], [1.165, 3.921, 14.863], [5.102, 6.988, 18.312], [5.728, 1.335, 17.76], [6.481, 10.499, 16.233], [5.838, 9.39, 17.71], [7.602, 9.615, 15.13], [3.172, 9.1, 16.884], [10.358, 3.223, 13.43], [2.564, 9.556, 14.475]]}, "structure_after_r2SCAN": {"cell_angstrom": [10.5, 10.5, 29.0], "elements": "O O O O Si O Si O O O O O Si O O Si Si Si O Si Si O O O Si O Si O O Si O O O Si O O O O O Si Si O O Si O O O O O Si Si O O O O O O Si Si O Si O O O Si Si O O Si O O Si O O Hf Hf O O O O O O O O O Hf Hf O Hf O Hf Hf Hf Hf O O Hf O Hf O O O O O O O O Hf Hf O Hf Hf Hf O O O Hf O O O O O O Hf O Hf O O O O O O Hf Hf O O O Hf O O O O Hf Hf O O Ti O O Nb O O O Ti Ti Ti O O Ti O O O O Nb O O O Ti O", "tags": "1011000011011110101110010000111011011111000100010111010000001110010100101121121211222112121112222122121112122222112222212112111112122121111222121111111111111111111111111", "positions_angstrom": [[4.227, 7.218, 10.578], [8.443, 6.073, 7.76], [7.139, 3.252, 10.351], [7.658, 8.922, 12.096], [9.724, 2.888, 8.242], [2.887, 0.908, 7.946], [4.263, 3.494, 6.914], [10.034, 6.24, 5.75], [0.593, 8.887, 10.185], [1.83, 2.684, 9.989], [4.219, 4.968, 6.247], [10.436, 6.333, 10.136], [3.152, 1.983, 9.229], [2.676, 5.176, 10.014], [1.375, 6.052, 14.562], [7.697, 0.242, 5.771], [4.069, 0.425, 11.718], [8.454, 5.959, 6.127], [8.004, 0.996, 11.514], [2.018, 4.87, 13.651], [3.419, 7.988, 11.754], [3.634, 6.554, 8.109], [2.22, 6.694, 5.944], [9.017, 3.184, 14.254], [1.938, 1.7, 6.86], [7.77, 4.581, 5.537], [6.352, 8.117, 6.031], [4.83, 7.526, 5.887], [5.434, 5.161, 9.446], [7.031, 10.18, 11.373], [7.934, 5.68, 10.226], [3.028, 2.708, 6.158], [8.907, 8.718, 8.836], [9.147, 5.771, 9.212], [8.655, 2.882, 7.054], [9.173, 1.879, 9.347], [3.547, 4.951, 13.344], [1.118, 4.513, 12.261], [4.036, 1.32, 10.355], [8.419, 2.316, 10.724], [7.491, 9.409, 8.414], [9.236, 10.458, 5.328], [0.541, 7.594, 7.845], [0.43, 7.588, 11.206], [6.641, 9.567, 5.299], [3.904, 3.24, 8.506], [10.012, 4.357, 8.876], [6.785, 9.908, 9.766], [6.643, 8.289, 7.614], [4.053, 6.005, 9.556], [6.592, 4.787, 10.551], [3.3, 9.541, 11.357], [7.672, 0.173, 7.405], [9.941, 7.626, 12.419], [0.144, 10.117, 7.612], [0.609, 8.67, 5.444], [5.844, 3.1, 6.743], [0.024, 8.908, 8.693], [0.727, 7.261, 6.245], [7.322, 1.73, 5.219], [10.754, 6.346, 15.727], [3.326, 1.166, 12.927], [1.93, 7.302, 11.737], [1.306, 0.767, 5.687], [0.179, 10.134, 5.982], [3.953, 8.333, 14.76], [0.671, 2.4, 7.66], [6.013, 5.082, 11.974], [3.73, 6.478, 6.511], [7.495, 7.1, 5.485], [5.616, 0.128, 12.007], [7.357, 3.101, 6.126], [8.575, -0.538, 17.189], [4.033, -0.527, 18.388], [7.971, 6.45, 22.792], [1.59, 3.083, 19.173], [8.171, 1.248, 19.021], [9.119, 1.2, 23.219], [5.264, 3.105, 17.566], [9.445, 2.951, 21.406], [5.592, 1.243, 19.587], [2.812, 4.695, 19.496], [3.868, 4.696, 23.217], [1.471, 2.947, 21.214], [1.432, 8.199, 23.172], [2.1, -0.464, 19.202], [9.86, 0.939, 17.818], [9.12, 8.198, 23.22], [6.803, 2.799, 19.025], [6.719, 2.952, 21.207], [5.402, 5.864, 13.739], [4.287, 1.286, 17.51], [1.708, 6.541, 19.069], [7.971, 2.95, 22.793], [3.874, 8.203, 23.216], [6.678, 8.201, 23.161], [5.31, 8.202, 21.686], [9.644, 7.416, 15.315], [10.562, 8.2, 21.697], [3.873, 1.2, 23.215], [6.166, 4.296, 14.824], [4.19, 2.95, 21.398], [11.014, 1.462, 16.014], [3.174, 6.433, 17.657], [4.54, 6.85, 15.241], [4.195, 6.451, 21.406], [10.427, 2.976, 17.874], [5.31, 1.202, 21.686], [7.974, -0.551, 22.793], [1.429, 1.202, 23.174], [10.562, 1.201, 21.698], [2.724, 2.949, 22.796], [6.769, -0.542, 18.897], [2.405, 3.604, 17.198], [9.443, 6.453, 21.401], [6.674, 4.701, 23.164], [2.724, 6.45, 22.797], [6.721, 6.449, 21.205], [1.473, 6.453, 21.212], [5.565, 4.642, 19.617], [4.194, -0.547, 21.399], [7.976, 3.294, 17.108], [0.627, -0.668, 17.792], [2.728, -0.55, 22.798], [10.716, 7.981, 19.532], [7.001, 6.579, 19.133], [8.104, 8.369, 19.16], [10.925, 1.172, 19.575], [2.82, 1.532, 18.927], [1.426, 4.704, 23.165], [8.041, 4.505, 19.367], [9.116, 4.703, 23.216], [5.307, 4.7, 21.688], [4.286, 4.826, 18.075], [6.678, 1.203, 23.16], [5.617, 8.187, 19.558], [10.718, 4.878, 19.412], [2.14, 0.583, 14.386], [8.657, 6.344, 17.798], [9.446, -0.55, 21.407], [1.472, -0.551, 21.217], [6.721, -0.551, 21.207], [9.631, 8.245, 17.786], [10.558, 4.703, 21.692], [0.725, 6.924, 17.2], [6.844, 1.402, 14.93], [4.312, 8.019, 17.803], [2.847, 8.161, 19.335], [0.446, 1.226, 13.232], [7.43, 3.074, 15.294], [5.283, 9.398, 14.678], [7.231, 6.803, 13.852], [9.595, 3.164, 11.475], [9.297, 4.644, 18.111], [1.201, 4.328, 10.42], [8.445, 8.014, 13.569], [10.286, 4.81, 16.18], [3.323, 1.216, 15.827], [0.961, 3.21, 16.209], [4.269, 7.742, 13.1], [1.483, 3.45, 14.373], [5.627, 6.326, 17.747], [6.225, 0.691, 17.235], [6.719, 9.953, 15.707], [6.222, 8.76, 17.139], [8.167, 9.476, 14.643], [3.532, 8.72, 16.366], [10.431, 2.86, 13.133], [2.578, 9.203, 14.213]]}, "run_times": ["melt and quench of 2 cells with the learned potential PET-MAD, 64 runs (169 atoms): 2,472 to 5,498 s each on 4 vCPUs (AMD EPYC, Intel Xeon).", "r²SCAN relaxation, 127 runs (169 atoms): 113 to 826 s each on 16 vCPUs (AMD EPYC, Intel Xeon).", "HSE06 single point, 4 runs (169 atoms): 507 to 950 s each on 16 vCPUs (AMD EPYC, Intel Xeon)."]}